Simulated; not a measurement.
{"formula": "Na2TiO3", "space_group": "C2/c", "property": "electric field gradients and quadrupole couplings", "method": {"name": "r²SCAN", "program": "dft", "known_error": "In our tests on 74 crystals, 83 quadrupole couplings of various elements lay typically 10% from the measured ones, and within 25% four times in five, though small ones can be far off."}, "notes": ["The gradients are for atoms at rest. Vzz is the tensor's principal value of largest size. A coupling is the size of eQVzz/h, for the isotope's tabulated quadrupole moment Q (Stone, IAEA, INDC(NDS)-0833, 2021). A site's number counts its element's sites in the structure's order.", "The remaining notes are on the crystal's structure and ground state.", "In a wide-gap oxide of Ti, V, Nb, Ta, Mo or W, the gap in r²SCAN is typically 0 to 15% below the measured edge of absorption, by our tests."], "caution": "Some of these results are doubtful; see the notes after them.", "values": {"sites": {"Na": {"Vzz_1e21_V_per_m2": 1.02, "asymmetry": 0.83, "Vzz_axis": "at 43° to its shortest bond (to O)", "isotope": "23Na", "quadrupole_coupling_size_MHz": 2.58, "highest_NQR_line_MHz": 1.43}, "Ti": {"Vzz_1e21_V_per_m2": 3.0, "asymmetry": 0.06, "isotope": "49Ti", "quadrupole_coupling_size_MHz": 17.9, "highest_NQR_line_MHz": 3.84}, "O1": {"Vzz_1e21_V_per_m2": -0.81, "asymmetry": 0.51, "isotope": "17O", "quadrupole_coupling_size_MHz": 0.5, "highest_NQR_line_MHz": 0.143}, "O2": {"Vzz_1e21_V_per_m2": -1.09, "asymmetry": 0.48, "isotope": "17O", "quadrupole_coupling_size_MHz": 0.677, "highest_NQR_line_MHz": 0.195}}}, "structure": {"cell": {"a": 9.891, "b": 6.445, "c": 5.531, "beta": 115.64}, "sites": [["Na", "8f", 0.1651, 0.0828, 0.0637], ["Ti", "4e", 0, 0.4161, 0.25], ["O", "4e", 0, 0.1415, 0.25], ["O", "8f", 0.1364, 0.4483, 0.065]], "relaxed_in": "r²SCAN", "starting_structure": "a calculated one from the Materials Cloud three-dimensional crystals database, as copied in the data set Massive Atomic Diversity"}, "ground_state": {"method": "r²SCAN", "program": "dft", "energy_above_hull_meV_per_atom": 0, "magnetic_order": "none"}, "notes_on_the_results": {"notes": ["Where the asymmetry is near 1, Vzz's sign and axis say little."]}, "run_times": {"this_property": ["r²SCAN single point with electric field gradients (12 atoms, 252 k-points): 11 s on 4 vCPUs (AMD EPYC)."]}}